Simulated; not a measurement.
{"formula": "ZnBe3Se4", "space_group": "P-43m", "property": "point defect", "of": {"defect": "Al on Zn's site"}, "method": {"name": "HSE06 supercell at one k-point, with the atoms held where r²SCAN left them after a search in PBEsol, and corrected for its size", "program": "VASP 6.6.1, with our DFT code for the band gap and the permittivities, and pydefect 0.10.1 for the correction", "known_error": "Twenty donors' levels were 0.13 eV from measured ones on average, but the eight deeper than 0.1 eV were 0.3 off and the worst 1.2."}, "notes": ["Charges from +1 to −1 were calculated, in a supercell of 64 atoms whose images lie 10.6 Å apart. There, at one mean-value k-point, away from Γ, VASP relaxed twelve defect structures with PBEsol, and then, with r²SCAN, the best at each charge that the defect held. A relaxation stops, often at its first step in the second functional, once it is predicted to gain under 4 meV more in the first or 8 meV in the second, and that gain is counted. One that runs out of steps may have up to 50 meV left. The size correction (after Kumagai and Oba) uses a static permittivity of 8.1.", "Only the nearest neighbours are listed, so longer bonds may be left out.", "The remaining notes are on the crystal's structure and ground state.", "The gap in r²SCAN is typically 20 to 30% too narrow, by our tests."], "caution": "Some of these results are doubtful; see the notes after them.", "values": {"host_band_gap_eV": 3.56, "stable_charges": [1, -1], "transition_levels": [{"charges": "+1/-1", "above_valence_band_eV": 3.38, "below_conduction_band_eV": 0.18}]}, "structure": {"cell": {"a": 5.293}, "sites": [["Zn", "1a", 0, 0, 0], ["Be", "3c", 0, 0.5, 0.5], ["Se", "4e", 0.2618, 0.2618, 0.2618]], "relaxed_in": "r²SCAN", "starting_structure": "a calculated one, made by putting other elements into a structure from the Materials Project or the Crystallography Open Database and relaxing it with the learned potential PET-OMat"}, "ground_state": {"method": "r²SCAN", "program": "our DFT code", "energy_above_hull_meV_per_atom": 25, "magnetic_order": "none"}, "notes_on_the_results": {"notes": ["VASP then ran HSE06 on three of the defect's structures and on the perfect cell, with the atoms held. Those are the states that were stable in r²SCAN or might become so, and the hybrid hasn't tested any other charge. The valence-band top is the perfect cell's highest level, moved by r²SCAN's step from its k-point to the true top, and the gap of 3.6 eV is HSE06's by our DFT code.", "As the Fermi level rises through the gap, the defect's charge goes from +1 to −1. (+1/−1) lies 3.38 eV above the valence-band top and 0.18 eV below the conduction-band bottom. It takes more than one electron at once (negative U), and there the charge 0 lies 0.11 eV higher.", "Counting from the valence-band top, the study from r²SCAN's energies, in the same gap, has (+1/−1) at 3.39 eV.", "At a charge of +1, it has 4 Se at 2.36 Å, where Zn had 4 Se at 2.40 Å. At a charge of −1, it has 3 Se at 2.40 Å and 3 Be at 2.64 to 2.69 Å, where Zn had 4 Se at 2.40 Å (of which 1 Se is now 3.53 Å away), and lies 1.3 Å off the site.", "HSE06 often makes so wide a gap too narrow, by a few tenths of an eV or, in the widest, by over 2 eV, so levels may lie further from one edge or both than is given, and one just inside the true gap may be missed."]}, "run_times": {"this_property": ["Our DFT code, r²SCAN single point (8 atoms, 54 k-points): 6 s on 4 vCPUs (AMD EPYC).", "Our DFT code, HSE06 single point (8 atoms, 32 k-points): 10 s on 16 vCPUs (AMD EPYC).", "Our DFT code, r²SCAN single point with band energies (8 atoms, 128 k-points, bands at 4 k-points): 9 s on 4 vCPUs (AMD EPYC).", "Our DFT code, r²SCAN DFPT Γ-point phonons, permittivity and Born charges with their ground state (8 atoms, 54 k-points, further k-points of its own for the field's response): 44 s on 4 vCPUs (AMD EPYC).", "pydefect, finite-size charge corrections, 19 runs: 2 to 4 s each on 4 vCPUs (AMD EPYC), summing to 56 s.", "Its runs, timed or not, include those on the perfect crystal, and the semilocal search for the defect's structures."]}}